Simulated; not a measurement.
{"formula": "V5CAs3", "space_group": "P6_3/mcm", "property": "orbital make-up of the electronic states", "method": {"name": "r²SCAN, with Löwdin's projections of the states", "program": "our DFT code", "known_error": "In our tests on 61 crystals, our DFT code and VASP agreed within 0.05 eV on a centre and 1 point on a share nine times in ten, but another choice of orbitals often changes a share by 10 to 60% of itself, and typically moves a centre by 0.1 eV, or by 0.3 for an early metal's d and 0.7 for a metal's p."}, "notes": ["Our DFT code projects the states on free atoms' orbitals, made orthogonal by Löwdin's method, and our own script averages over energy, so counts and shares are approximate.", "A shell's centre is the mean energy of the middle 80% of its filled states, over all its element's atoms, and its marks are the means around their 10% and 90% points. Its count includes its share of the bonds, so a formally empty shell has one too.", "Energies are from the Fermi level, and states are counted down to −17 eV. A shell may have gaps between its marks, so its centre is a mean and needn't be a level. Weight in a distant band can pull a mark far out, and the centre too.", "Densities of states are of both spins, and are converged to about 5%, except beside narrow peaks and in dips. Those at the Fermi level are averaged over about 0.1 eV, so beside a steep edge they take in its tail.", "The rest of the states lies in shells that aren't named, such as most elements' outer s, or in no orbital, as between the atoms. Most metals' empty p shells aren't projected on, so their neighbours' counts and shares take in part of that weight.", "The remaining notes are on the crystal's structure and ground state.", "r²SCAN can give a metal moments that are too large, or that the real one lacks, and can choose the wrong order."], "structure": {"cell": {"a": 7.119, "c": 5.237}, "sites": [["V", "4d", "1/3", "2/3", 0], ["V", "6g", 0.2235, 0, 0.25], ["C", "2b", 0, 0, 0], ["As", "6g", 0.5975, 0, 0.25]], "relaxed_in": "r²SCAN", "starting_structure": "a calculated one from the Materials Project"}, "values": {"filled_shells": {"V 3d": {"electrons_per_atom": 4.1, "centre_eV": -2.46, "lower_mark_eV": -6.4, "upper_mark_eV": -0.4}, "C 2p": {"electrons_per_atom": 3.3, "centre_eV": -4.64, "lower_mark_eV": -6.8, "upper_mark_eV": -2.4}, "As 4s": {"electrons_per_atom": 1.5, "centre_eV": -12.74, "lower_mark_eV": -14.1, "upper_mark_eV": -9.6}, "As 4p": {"electrons_per_atom": 3.7, "centre_eV": -5.09, "lower_mark_eV": -7.2, "upper_mark_eV": -2.9}}, "states_at_the_fermi_level_per_eV_per_atom": 0.59, "mean_states_per_eV_per_atom_in_ranges_from_the_fermi_level": {"−1.5 to 0 eV": 0.64, "−0.3 to 0 eV": 0.73, "0 to 0.3 eV": 0.6, "0 to 1.5 eV": 1.03}, "shares_at_the_fermi_level_percent": {"V 3d": 93, "As 4p": 3, "C 2p": 1, "the rest": 3}, "states_at_the_fermi_level_per_eV_per_atom_of_its_element": {"V 3d": 0.98, "C 2p": 0.046, "As 4s": 0.005, "As 4p": 0.051}}, "ground_state": {"method": "r²SCAN", "program": "our DFT code", "energy_above_hull_meV_per_atom": 134, "magnetic_order": "antiferromagnetic"}, "notes_on_the_results": {"notes": ["Within 1.5 eV of the Fermi level the density of states, per eV and atom and averaged over about 0.1 eV, is highest (1.48) at the upper end of that range. Within 1.5 eV of the Fermi level it is lowest (0.50) at −0.45 eV."]}, "run_times": {"this_property": ["Our DFT code, r²SCAN single point with density of states (18 atoms, 252 k-points, 1,573-point k-mesh for the density of states, spin-polarised): 2.0 min on 16 vCPUs (AMD EPYC)."]}}